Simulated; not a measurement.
{"formula": "Cs6Br5", "space_group": "C2/m", "property": "orbital make-up of the electronic states", "method": {"name": "r²SCAN+rVV10, with Löwdin's projections of the states", "program": "our DFT code", "known_error": "In our tests on 61 crystals, our DFT code and VASP agreed within 0.05 eV on a centre and 1 point on a share nine times in ten, but another choice of orbitals often changes a share by 10 to 60% of itself, and typically moves a centre by 0.1 eV, or by 0.3 for an early metal's d and 0.7 for a metal's p."}, "notes": ["Our DFT code projects the states on free atoms' orbitals, made orthogonal by Löwdin's method, and our own script averages over energy, so counts and shares are approximate.", "A shell's centre is the mean energy of the middle 80% of its filled states, over all its element's atoms, and its marks are the means around their 10% and 90% points. Its count includes its share of the bonds, so a formally empty shell has one too.", "Energies are from the valence-band top, and states are counted down to −17 eV. A shell may have gaps between its marks, so its centre is a mean and needn't be a level. Weight in a distant band can pull a mark far out, and the centre too.", "The shares of the highest filled and the lowest empty state are means over any states that are degenerate with them. Those within 0.3 eV can differ, since a flatter band nearby can outweigh that state.", "The empty d shell of Cs isn't projected on, so the other atoms' shares take in part of that weight.", "These states are calculated without spin–orbit coupling, which would split Br 4p and Cs 5p.", "The remaining notes are on the crystal's structure and ground state.", "r²SCAN+rVV10 can choose the wrong magnetic order, or give one to a crystal that really has none."], "caution": "Some of these results are doubtful; see the notes after them.", "values": {"filled_shells": {"Cs 5p": {"electrons_per_atom": 6.0, "centre_eV": -10.61, "lower_mark_eV": -10.7, "upper_mark_eV": -10.5}, "Br 4p": {"electrons_per_atom": 5.8, "centre_eV": -4.59, "lower_mark_eV": -4.8, "upper_mark_eV": -4.4}}, "shares_within_0.3_eV_of_the_valence_band_top_percent": {"Br 4p": 4, "the rest": 96}, "shares_within_0.3_eV_of_the_conduction_band_bottom_percent": {"Br 4p": 4, "the rest": 96}, "shares_of_the_highest_filled_state_percent": {"Br 4p": 5, "the rest": 95}, "shares_of_the_lowest_empty_state_percent": {"Br 4p": 3, "the rest": 97}}, "structure": {"cell": {"a": 8.867, "b": 15.355, "c": 8.867, "beta": 109.5}, "sites": [["Cs", "4i", 0.25, 0, 0.7508], ["Cs", "8j", 0.2502, 0.1666, 0.2503], ["Br", "2a", 0, 0, 0], ["Br", "4g", 0, 0.3325, 0], ["Br", "4h", 0, 0.1665, 0.5]], "relaxed_in": "r²SCAN+rVV10", "starting_structure": "a calculated one from the Alexandria database"}, "ground_state": {"method": "r²SCAN+rVV10", "program": "our DFT code", "energy_above_hull_meV_per_atom": 54, "magnetic_order": "antiferromagnetic"}, "notes_on_the_results": {"notes": ["The highest energy at which Cs 5p holds most of the states is −10.48 eV, and the next band begins 5.50 eV above that.", "The rest of the states lies in shells that aren't named, such as most elements' outer s, or in no orbital, as between the atoms. At the valence-band top and conduction-band bottom it is so large that the named shells are a poor description. Most metals' empty p shells aren't projected on, so their neighbours' counts and shares take in part of that weight.", "The remaining notes are on the crystal's structure and ground state.", "Each spin is spread over several atoms or lies between them. The spin density's absolute value adds up to 0.94 μB per formula unit, and the moments within atomic spheres, without their signs, to 0.11. The state that counts as parallel spins has a net moment of 1.00 μB per formula unit."]}, "run_times": {"this_property": ["Our DFT code, r²SCAN+rVV10 single point with density of states (22 atoms, 36 k-points, 175-point k-mesh for the density of states, spin-polarised): 4.7 min on 16 vCPUs (Intel Xeon)."]}}